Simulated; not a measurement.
{"formula": "Au2Ga2Se3S", "space_group": "C2", "property": "elastic stiffness", "method": {"name": "r²SCAN, from the stresses under strains of about 1% with the atoms relaxed, at 0 K", "program": "dft", "known_error": "In our tests of r²SCAN on semiconductors and insulators without moments, the bulk modulus was typically 6% from the measured one (167 crystals), and the shear modulus 4%, mostly too high (57)."}, "notes": ["The constants are the independent ones, in Voigt's notation, with x along a and y in the plane of a and b.", "The first three moduli are a polycrystal's, as Hill's means of Reuss's and Voigt's bounds, and they give the sound speeds and the Debye temperature. The hydrostatic bulk modulus is a single crystal's, in the limit of zero pressure. The minimum conductivity is Cahill's estimate of what vibrations alone would carry in the same solid fully disordered, at high temperature, and isn't the crystal's.", "An elastically stable crystal can still have unstable vibrations.", "The values leave out spin–orbit coupling.", "The remaining notes are on the crystal's structure and ground state.", "The gap in r²SCAN is typically 20 to 30% too narrow, by our tests.", "With spin–orbit coupling a gap in r²SCAN is usually too narrow, so it needn't be nearer the real one than the gap without."], "caution": "Some of these results are doubtful; see the notes after them.", "values": {"bulk_modulus_GPa": 32.0, "shear_modulus_GPa": 15.8, "young_modulus_GPa": 40.6, "poisson_ratio": 0.29, "elastically_stable": true, "elastic_constants_GPa": {"C11": 53.3, "C12": 28.2, "C13": 12.6, "C22": 59.3, "C23": 21.7, "C33": 58.6, "C44": 14.9, "C55": 8.9, "C66": 32.3, "C15": 0.2, "C25": 7.0, "C35": 3.9, "C46": 10.8}, "density_g_per_cm3": 6.94, "hydrostatic_bulk_modulus_GPa": 31.1, "bulk_modulus_bounds_GPa": [31.1, 32.9], "shear_modulus_bounds_GPa": [13.1, 18.5], "universal_anisotropy_index": 2.1, "bulk_over_shear_modulus": 2.03, "young_moduli_along_x_y_z_GPa": [38.5, 36.3, 50.2], "linear_compressibilities_along_x_y_z_per_TPa": [11.5, 8.33, 12.3], "longitudinal_sound_speed_km_per_s": 2.76, "transverse_sound_speed_km_per_s": 1.51, "mean_sound_speed_km_per_s": 1.68, "debye_temperature_K": 174, "minimum_lattice_thermal_conductivity_W_per_m_K": 0.39}, "structure": {"cell": {"a": 12.291, "b": 5.989, "c": 6.057, "beta": 120.6}, "sites": [["Au", "4c", 0.1301, 0, 0.7077], ["Ga", "4c", 0.1242, 0.4964, 0.3538], ["Se", "2a", 0, 0.7349, 0], ["Se", "4c", 0.2721, 0.6983, 0.7489], ["S", "2b", 0, 0.3125, 0.5]], "relaxed_in": "r²SCAN", "starting_structure": "a calculated one from the Open Quantum Materials Database"}, "ground_state": {"method": "r²SCAN", "program": "dft", "energy_above_hull_meV_per_atom": 71, "magnetic_order": "none"}, "notes_on_the_results": {"notes": ["The crystal is so anisotropic that its polycrystal's shear modulus, and what follows from that, is only a rough guide.", "The remaining notes are on the crystal's structure and ground state.", "The crystal's relaxation moved far from the starting structure."]}, "run_times": {"this_property": ["r²SCAN relaxation in a fixed cell for the elastic constants, 9 runs (8 atoms, 120 k-points): from 12 s (4 steps) to 34 s (6 steps) on 16 vCPUs (AMD EPYC), summing to 3.6 min."]}}